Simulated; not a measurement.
{"formula": "KSrGeCl5", "space_group": "C2/c", "property": "effective masses", "method": {"name": "r²SCAN+rVV10 without spin–orbit coupling or phonons, as the bare bands' conductivity masses, averaged over each edge's carriers at 300 K", "program": "The DFT code and BoltzTraP2 26.3.1", "known_error": "In our tests against HSE06 with spin–orbit coupling, r²SCAN's mean masses were 8% off for the electrons of 12 semiconductors and 13% off for the holes of nine, which were mostly too light."}, "notes": ["A carrier's mass is the harmonic mean over directions.", "The distance to the next band is the least at one k-point, among the states within 0.1 eV of the edge.", "Coordinates of k are in the reciprocal axes of the conventional cell.", "The remaining notes are on the crystal's structure and ground state.", "The gap of a halide in r²SCAN+rVV10 is typically 25 to 35% too narrow, by our tests."], "structure": {"cell": {"a": 10.132, "b": 10.988, "c": 9.674, "beta": 113.2}, "sites": [["K", "4e", 0, 0.0839, 0.25], ["Sr", "4c", 0.25, 0.25, 0], ["Ge", "4e", 0, 0.4888, 0.25], ["Cl", "4e", 0, 0.8071, 0.25], ["Cl", "8f", 0.0144, 0.338, 0.0814], ["Cl", "8f", 0.2158, 0.0076, 0.0965]], "relaxed_in": "r²SCAN+rVV10", "starting_structure": "a calculated one from the Alexandria database"}, "values": {"electron_mass_mₑ": 1.9, "electron_masses_by_direction_mₑ": {"at 15° from c": 1.1, "along b": 3.3, "at 15° from the normal to the bc plane": 3.5}, "electron_density_of_states_mass_mₑ": 3.1, "effective_density_of_conduction_states_at_300_K_per_cm3": 1.4e+20, "conduction_bottom_at": "zone-boundary point k = (0.5, 0.5, −0.5)", "distance_to_the_next_conduction_band_eV": 0.03, "hole_mass_mₑ": 2.7, "hole_masses_by_direction_mₑ": {"at 6° from the normal to the bc plane": 1.1, "at 6° from c": 7.0, "along b": 11}, "hole_density_of_states_mass_mₑ": 9.8, "effective_density_of_valence_states_at_300_K_per_cm3": 7.7e+20, "valence_top_at": "near k = (0.32, 0.33, −0.58)", "distance_to_the_next_valence_band_eV": 0.0}, "ground_state": {"method": "r²SCAN+rVV10", "program": "dft", "energy_above_hull_meV_per_atom": 102, "magnetic_order": "none"}, "run_times": {"this_property": ["r²SCAN+rVV10 single point with band energies, 6 runs (16 atoms, 3×3×3 k-mesh): from 17 s (bands at 44 k-points) to 50 s (bands at 320 k-points) on 16 vCPUs (Intel Xeon), summing to 3.0 min.", "r²SCAN+rVV10 single point with band energies (16 atoms, 3×3×3 k-mesh, bands at 1 k-point): 13 s on 4 vCPUs (Intel Xeon).", "BoltzTraP2, band interpolation and Boltzmann transport (16 atoms, 7 bands, 727 irreducible k-points): 25 s on 4 vCPUs (AMD EPYC).", "Together these used 50 vCPU-minutes."]}}